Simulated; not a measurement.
{"material": "amorphous SiO₂/largely crystalline HfO₂ with an oxide layer of 75% Ti and 25% Ta", "family": "dipole layers between amorphous silica and largely crystalline hafnia", "design": {"dopant": "Ti", "codopant": "Ta", "share": 25}, "added_cations_1e14_per_cm2": {"Ta": 1.81, "Ti": 5.44}, "method": "Learned potentials made this structure. NEP89 quenched the two films, and PET-MAD relaxed them, and then, with every mass set to 25 u, melted the middle of the stack at 5000 K, held it at 3200 K for 4.5 ps, cooled it to 1400 K in 9 ps and then to 100 K, and relaxed it. r²SCAN at 500 eV (PAW, Γ point, dipole correction) then relaxed it for up to 12 steps, towards 0.12 eV/Å. Atoms tagged 0 stayed where the potentials put them, and those tagged 2 moved as one body. The undoped stacks' and crystalline oxides' values were calculated beforehand in the DFT code, with the same PAW files. A threshold shift is the vacuum step of a blank, which is the same stack with a layer of HfO₂, less this stack's.", "check_against_measurements": "This method missed its check: for six elements, differences between mean shifts were 0.32 V off, where 0.25 was allowed and predicting no change gives 0.44. That supports a large change's direction, and not its size. The other quantities are unchecked. Measured with Ti alone, in other stacks: about +0.25 V for 1 nm of its oxide (Maeng et al., Applied Physics Letters 96, 082905, 2010).", "limits": "There is no silicon channel, gate metal or fixed charge, and the layer was put at the interface by hand. The potentials have no explicit long-range electrostatics. PET-MAD's energies favour large dipoles more than r²SCAN's do, so it probably exaggerates differences between layers. The slab's free faces can set its gap. The melt's height is fixed by an assumed volume for each oxide, which the added thickness mostly repeats.", "note": "This is one small glass. Its step scatters from glass to glass by 0.6 to 1.2 V, depending on the layer, so only the mean of many is a prediction. A state's shares are as the DFT code divides it among the atoms, and another division would give other shares.", "zero_of_the_shifts": "The blank only adds HfO₂ to HfO₂, which should shift nothing, yet its vacuum step lies 0.26 ± 0.05 V from that of the stack with no layer, for an unknown cause. So the zero of these shifts is unsure by about that much, and those from the blank were mostly more negative than the measured ones.", "threshold_shift_of_all_cells_V": {"mean": -0.002, "standard_error": 0.066, "cells": 128, "mean_from_the_stack_with_no_layer": 0.263}, "r2SCAN": {"vacuum_step_hafnia_less_silica_eV": -2.15, "slab_gap_eV": 2.965, "highest_filled_state_shares": {"O": 0.95, "Si": 0.01, "Hf": 0.02, "Ti": 0.01, "Ta": 0.01}, "lowest_empty_state_shares": {"O": 0.22, "Si": 0.0, "Hf": 0.04, "Ti": 0.72, "Ta": 0.02}, "threshold_shift_V": 0.528, "largest_force_left_eV_per_angstrom": 0.098, "dopants": {"Ta": {"effective_coordination_number": 5.09, "oxygen_bond_angstrom": 1.945, "share_of_its_oxygens_on_Si": 0.27, "share_of_its_oxygens_on_Hf": 0.64}, "Ti": {"effective_coordination_number": 4.24, "oxygen_bond_angstrom": 1.867, "share_of_its_oxygens_on_Si": 0.22, "share_of_its_oxygens_on_Hf": 0.7}}, "Si_O_Si_bridges": 43, "oxygens_on_one_Si": 10, "O_O_bonds": 0}, "structure_from_the_learned_potentials": {"cell_angstrom": [10.5, 10.5, 29.0], "elements": "O Si O Si O O O Si Si Si Si O O O O O O O Si O O O O O O O O Si Si O O O Si Si Si Si O O O O O Si O Si Si O O Si O O O Si Si Si O O Si O O O O O O O O O O Si Si O O Si O O O O Hf O Hf O Hf O O O O O O O Hf O O O O Hf O Hf Hf Hf Hf Hf O O O O O O O O Hf Hf O O O O O O O O Hf Hf O O Hf O Hf O O Hf O Hf O Hf O O Hf O Hf O Hf Hf O Hf O O O O Ti Ti O O Ta Ti O O O Ti O O O Ti Ti O O Ta O O O O O", "tags": "1110001101110111100011001101110100101100111100011110000000010000010000011221121111111212211212212211222212111121112221121222222221121121221211221111111111111111111111111", "positions_angstrom": [[6.179, 7.905, 13.119], [5.731, 2.899, 12.724], [6.219, 2.881, 9.378], [8.991, 2.382, 6.379], [5.299, 9.043, 7.278], [9.316, 6.219, 5.293], [2.476, 8.634, 11.119], [7.88, 0.759, 11.753], [4.609, 7.704, 7.861], [2.855, 1.797, 12.415], [5.895, 4.324, 10.054], [1.37, 0.095, 10.115], [9.418, 9.768, 7.641], [2.694, 0.371, 13.198], [7.105, 5.369, 9.78], [2.028, 6.453, 10.041], [4.438, 4.96, 9.622], [3.86, 3.095, 8.166], [1.38, 1.75, 6.738], [6.755, 5.609, 5.286], [4.186, 2.536, 13.002], [4.377, 7.691, 9.467], [10.026, 8.776, 5.292], [5.055, 3.831, 6.027], [4.074, 6.797, 11.93], [9.17, 0.952, 12.691], [8.08, 2.36, 7.733], [3.275, 7.33, 10.623], [0.831, 5.308, 10.22], [8.592, 7.2, 12.107], [10.437, 7.407, 7.491], [8.189, 1.352, 10.264], [5.292, 5.45, 5.959], [2.692, 6.386, 6.31], [2.609, 0.899, 9.471], [8.342, 5.941, 8.919], [3.74, 8.379, 14.086], [9.864, 5.562, 9.498], [0.071, 2.704, 6.651], [8.96, 0.892, 5.675], [1.786, 4.108, 9.593], [1.002, 9.23, 10.83], [0.42, 5.153, 11.768], [7.663, 8.393, 12.676], [9.948, 10.167, 6.142], [8.339, 5.241, 7.478], [8.464, 3.611, 5.46], [7.291, 1.718, 8.974], [7.478, 9.676, 11.669], [0.241, 9.34, 12.229], [6.586, 1.594, 12.325], [4.161, 2.634, 6.644], [5.199, 0.071, 7.793], [8.218, 5.172, 5.859], [0.951, 0.298, 6.14], [2.693, 2.35, 5.973], [10.4, 7.28, 5.86], [2.547, 5.174, 7.403], [3.906, 0.121, 8.771], [10.449, 8.501, 9.84], [8.208, 7.57, 8.76], [5.4, 6.366, 7.326], [3.919, 6.022, 5.276], [6.625, 0.3, 8.501], [1.715, 1.569, 8.301], [3.126, 1.729, 10.795], [4.995, 1.237, 6.667], [9.597, 8.398, 8.49], [3.162, 4.442, 8.731], [3.12, 7.67, 7.204], [1.366, 6.71, 5.458], [4.704, 7.275, 13.356], [5.122, 4.666, 18.094], [1.933, 9.743, 23.72], [1.934, 6.245, 23.724], [2.689, 1.352, 18.515], [3.862, 4.805, 19.624], [1.931, 2.743, 23.72], [4.271, 0.865, 19.599], [10.415, 6.197, 20.006], [1.576, 10.108, 17.962], [5.602, 6.269, 20.042], [0.198, 2.656, 20.157], [2.408, 4.115, 18.512], [1.968, 0.72, 16.197], [4.338, 4.496, 21.711], [0.242, 5.956, 17.017], [9.587, 4.501, 21.709], [3.084, 7.994, 23.296], [5.617, 9.811, 19.961], [5.444, 7.926, 18.106], [9.591, 7.993, 21.711], [0.555, 6.718, 14.331], [3.08, 0.994, 23.293], [6.858, 0.996, 21.907], [9.752, 5.955, 13.176], [0.498, 9.743, 22.191], [5.748, 6.245, 22.195], [1.241, 7.396, 16.068], [7.004, 9.384, 18.338], [9.584, 1.0, 21.708], [1.613, 4.496, 21.906], [9.624, 9.747, 23.659], [9.622, 2.748, 23.66], [8.167, 2.783, 19.956], [9.626, 6.245, 23.666], [0.336, 8.442, 17.744], [10.215, 0.712, 17.849], [9.809, 8.073, 19.45], [8.708, 1.055, 16.575], [6.862, 4.496, 21.905], [4.124, 3.574, 15.779], [8.113, 6.018, 14.434], [3.172, 9.503, 19.306], [4.334, 0.995, 21.71], [7.185, 6.245, 23.723], [4.375, 9.746, 23.668], [6.501, 5.529, 16.395], [3.582, 1.861, 16.625], [8.329, 0.996, 23.292], [7.727, 9.883, 16.551], [4.375, 6.243, 23.664], [8.334, 7.994, 23.295], [1.618, 7.994, 21.904], [3.08, 4.493, 23.294], [7.182, 2.747, 23.721], [6.865, 7.994, 21.906], [5.744, 2.746, 22.194], [7.184, 9.744, 23.721], [9.36, 1.036, 19.685], [7.713, 4.852, 18.754], [5.746, 9.744, 22.195], [5.252, 2.776, 20.055], [8.436, 9.614, 19.731], [0.495, 2.746, 22.191], [2.656, 8.85, 16.637], [8.332, 4.496, 23.294], [1.609, 0.994, 21.904], [9.579, 4.3, 19.595], [0.497, 6.246, 22.195], [7.967, 7.506, 18.485], [6.711, 2.944, 18.541], [4.34, 8.001, 21.713], [4.372, 2.745, 23.663], [7.632, 1.058, 18.42], [2.778, 5.985, 16.364], [0.312, 2.716, 14.286], [6.553, 6.21, 18.339], [8.547, 9.022, 13.94], [10.19, 3.615, 17.829], [2.874, 9.897, 14.862], [1.15, 4.426, 17.151], [4.749, 5.994, 14.355], [4.339, 0.473, 15.437], [9.416, 3.944, 14.21], [4.418, 5.288, 16.007], [5.188, 1.504, 17.876], [0.431, 9.814, 20.002], [1.328, 3.375, 15.602], [4.246, 8.017, 19.619], [10.012, 10.018, 13.709], [7.715, 2.923, 16.554], [6.434, 3.56, 14.062], [7.58, 4.455, 15.192], [3.103, 6.659, 19.542], [1.479, 2.556, 12.886], [0.922, 9.291, 14.816], [10.0, 1.177, 15.008], [5.84, 4.087, 11.646]]}, "structure_after_r2SCAN": {"cell_angstrom": [10.5, 10.5, 29.0], "elements": "O Si O Si O O O Si Si Si Si O O O O O O O Si O O O O O O O O Si Si O O O Si Si Si Si O O O O O Si O Si Si O O Si O O O Si Si Si O O Si O O O O O O O O O O Si Si O O Si O O O O Hf O Hf O Hf O O O O O O O Hf O O O O Hf O Hf Hf Hf Hf Hf O O O O O O O O Hf Hf O O O O O O O O Hf Hf O O Hf O Hf O O Hf O Hf O Hf O O Hf O Hf O Hf Hf O Hf O O O O Ti Ti O O Ta Ti O O O Ti O O O Ti Ti O O Ta O O O O O", "tags": "1110001101110111100011001101110100101100111100011110000000010000010000011221121111111212211212212211222212111121112221121222222221121121221211221111111111111111111111111", "positions_angstrom": [[6.272, 7.945, 13.004], [5.81, 2.905, 12.706], [6.209, 2.873, 9.367], [8.991, 2.382, 6.379], [5.299, 9.043, 7.278], [9.316, 6.219, 5.293], [2.5, 8.633, 11.083], [7.94, 0.785, 11.713], [4.609, 7.704, 7.861], [2.944, 1.845, 12.368], [5.9, 4.318, 10.038], [1.418, 0.168, 10.189], [9.418, 9.768, 7.641], [2.778, 0.406, 13.116], [7.101, 5.369, 9.766], [2.046, 6.432, 10.051], [4.436, 4.951, 9.63], [3.86, 3.095, 8.166], [1.38, 1.75, 6.738], [6.755, 5.609, 5.286], [4.263, 2.566, 13.001], [4.394, 7.681, 9.463], [10.026, 8.776, 5.292], [5.055, 3.831, 6.027], [4.106, 6.807, 11.92], [9.225, 0.975, 12.658], [8.08, 2.36, 7.733], [3.293, 7.32, 10.614], [0.838, 5.293, 10.203], [8.709, 7.26, 11.997], [10.437, 7.407, 7.491], [8.229, 1.398, 10.236], [5.292, 5.45, 5.959], [2.692, 6.386, 6.31], [2.639, 0.938, 9.466], [8.342, 5.941, 8.919], [3.861, 8.427, 14.038], [9.865, 5.566, 9.504], [0.071, 2.704, 6.651], [8.96, 0.892, 5.675], [1.779, 4.094, 9.574], [1.042, 9.26, 10.804], [0.449, 5.118, 11.756], [7.765, 8.428, 12.589], [9.948, 10.167, 6.142], [8.339, 5.241, 7.478], [8.464, 3.611, 5.46], [7.292, 1.721, 8.965], [7.566, 9.705, 11.587], [0.284, 9.335, 12.21], [6.635, 1.582, 12.31], [4.161, 2.634, 6.644], [5.199, 0.071, 7.793], [8.218, 5.172, 5.859], [0.951, 0.298, 6.14], [2.693, 2.35, 5.973], [10.4, 7.28, 5.86], [2.547, 5.174, 7.403], [3.906, 0.121, 8.771], [10.492, 8.545, 9.808], [8.208, 7.57, 8.76], [5.4, 6.366, 7.326], [3.919, 6.022, 5.276], [6.625, 0.3, 8.501], [1.715, 1.569, 8.301], [3.204, 1.799, 10.754], [4.995, 1.237, 6.667], [9.597, 8.398, 8.49], [3.162, 4.442, 8.731], [3.12, 7.67, 7.204], [1.366, 6.71, 5.458], [4.811, 7.319, 13.294], [5.308, 4.778, 18.014], [2.121, 9.849, 23.63], [2.122, 6.352, 23.634], [2.861, 1.433, 18.432], [4.066, 4.909, 19.546], [2.119, 2.849, 23.63], [4.454, 0.972, 19.5], [10.607, 6.299, 19.923], [1.739, 10.192, 17.883], [5.797, 6.368, 19.958], [0.383, 2.76, 20.073], [2.602, 4.216, 18.452], [2.114, 0.798, 16.117], [4.526, 4.602, 21.62], [0.404, 6.047, 16.968], [9.775, 4.607, 21.619], [3.271, 8.1, 23.205], [5.806, 9.918, 19.877], [5.642, 8.023, 18.02], [9.779, 8.099, 21.621], [0.644, 6.79, 14.28], [3.268, 1.1, 23.202], [7.046, 1.102, 21.817], [9.842, 6.036, 13.12], [0.685, 9.85, 22.1], [5.936, 6.351, 22.104], [1.376, 7.481, 15.996], [7.199, 9.479, 18.265], [9.772, 1.106, 21.618], [1.801, 4.602, 21.816], [9.812, 9.854, 23.568], [9.81, 2.854, 23.57], [8.357, 2.894, 19.86], [9.814, 6.351, 23.576], [0.481, 8.545, 17.66], [10.382, 0.81, 17.764], [9.986, 8.169, 19.366], [8.87, 1.159, 16.508], [7.05, 4.603, 21.814], [4.321, 3.669, 15.74], [8.127, 6.063, 14.24], [3.368, 9.596, 19.212], [4.522, 1.101, 21.62], [7.373, 6.351, 23.633], [4.563, 9.852, 23.578], [6.703, 5.642, 16.344], [3.73, 1.948, 16.531], [8.517, 1.102, 23.202], [7.946, 9.964, 16.489], [4.563, 6.349, 23.573], [8.522, 8.1, 23.204], [1.806, 8.101, 21.814], [3.268, 4.599, 23.204], [7.369, 2.853, 23.631], [7.053, 8.1, 21.816], [5.932, 2.852, 22.104], [7.372, 9.85, 23.631], [9.541, 1.15, 19.596], [7.914, 4.963, 18.674], [5.934, 9.85, 22.105], [5.437, 2.883, 19.968], [8.63, 9.723, 19.647], [0.683, 2.852, 22.101], [2.804, 8.919, 16.57], [8.52, 4.602, 23.204], [1.797, 1.101, 21.813], [9.768, 4.408, 19.503], [0.685, 6.352, 22.104], [8.162, 7.607, 18.419], [6.894, 3.047, 18.452], [4.528, 8.107, 21.623], [4.559, 2.851, 23.572], [7.794, 1.155, 18.348], [2.92, 6.06, 16.283], [0.482, 2.818, 14.284], [6.748, 6.307, 18.233], [8.634, 9.049, 13.872], [10.389, 3.688, 17.749], [3.001, 9.968, 14.79], [1.34, 4.524, 17.094], [4.928, 6.055, 14.311], [4.47, 0.559, 15.342], [9.564, 4.05, 14.267], [4.573, 5.385, 15.963], [5.347, 1.619, 17.783], [0.622, 9.915, 19.915], [1.57, 3.427, 15.571], [4.442, 8.121, 19.526], [10.093, 10.074, 13.665], [7.871, 3.022, 16.503], [6.561, 3.548, 14.027], [7.708, 4.518, 15.097], [3.305, 6.761, 19.431], [1.576, 2.612, 12.847], [1.039, 9.367, 14.778], [10.145, 1.286, 14.94], [5.897, 4.093, 11.632]]}, "run_times": ["melt and quench of 2 cells with the learned potential PET-MAD, 64 runs (169 atoms): 2,321 to 8,262 s each on 4 vCPUs (AMD EPYC, Intel Xeon).", "r²SCAN relaxation, 128 runs (169 atoms): 108 to 1,834 s each on 16 vCPUs (AMD EPYC, Intel Xeon).", "HSE06 single point, 4 runs (169 atoms): 456 to 996 s each on 16 vCPUs (AMD EPYC, Intel Xeon)."]}